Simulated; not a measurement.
{"formula": "Li2BiNpTe4", "space_group": "P2/m", "property": "effective masses", "method": {"name": "r²SCAN+rVV10 without spin–orbit coupling or phonons, as the bare bands' conductivity masses, averaged over each edge's carriers at 300 K", "program": "The DFT code and BoltzTraP2 26.3.1", "known_error": "We have no test on magnets or on f bands, whose masses depend strongly on the functional."}, "notes": ["A carrier's mass is the harmonic mean over directions.", "The distance to the next band is the least at one k-point, among the states within 0.1 eV of the edge.", "The moments are held in their order, which a real crystal may have lost at 300 K. Another order, even of nearly the same energy, can halve or double a heavy mass.", "The magnetic cell is 4 times as large as the crystal's primitive cell. That folds the bands, so the next band can be the same one, brought from another wavevector.", "In reality an actinide's 5f bands are much changed by spin–orbit coupling and by correlation, which are left out, so the figures for any edge that is made of them are only a rough guide.", "The remaining notes are on the crystal's structure and ground state.", "A partly filled 5f shell has several states in r²SCAN, and a calculation can end in one that is up to 0.1 eV per atom above the lowest, with another gap and another ranking of the magnetic orders.", "The ground state's moments on neptunium are the spins alone, without the orbital moments that spin–orbit coupling brings. The real moments on neptunium, and their order, may be quite different, or they may vanish.", "The ground state's band edges weren't searched for again with spin–orbit coupling, so its gap with that may be too wide. The ground state's two gaps alone don't show whether spin–orbit coupling has inverted the bands.", "With moments on an open 5f shell, the gap in r²SCAN+rVV10 was typically one to two thirds of HSE06's in our tests, both without spin–orbit coupling, which may narrow them.", "With spin–orbit coupling a gap in r²SCAN+rVV10 is usually too narrow, unless the bands are inverted, so it needn't be nearer the real one than the gap without.", "r²SCAN+rVV10 can choose the wrong magnetic order, or give one to a crystal that really has none."], "caution": "Some of these results are doubtful; see the notes after them.", "structure": {"cell": {"a": 7.518, "b": 4.405, "c": 7.616, "beta": 109.85}, "sites": [["Li", "1a", 0, 0, 0], ["Li", "1f", 0, 0.5, 0.5], ["Bi", "1e", 0.5, 0.5, 0], ["Np", "1g", 0.5, 0, 0.5], ["Te", "2m", 0.2371, 0, 0.7476], ["Te", "2n", 0.237, 0.5, 0.2443]], "relaxed_in": "r²SCAN+rVV10", "starting_structure": "a calculated one from the Alexandria database"}, "values": {"electron_mass_mₑ": 0.34, "electron_masses_by_direction_mₑ": {"along b": 0.21, "at 3° from c": 0.31, "at 3° from the normal to the bc plane": 1.2}, "electron_density_of_states_mass_mₑ": 0.43, "effective_density_of_conduction_states_at_300_K_per_cm3": 7e+18, "distance_to_the_next_conduction_band_of_its_spin_eV": 0.1, "hole_mass_mₑ": 2.4, "hole_masses_by_direction_mₑ": {"at 19° from the normal to the bc plane": 1.1, "at 19° from c": 5.0, "along b": 5.9}, "hole_density_of_states_mass_mₑ": 3.8, "effective_density_of_valence_states_at_300_K_per_cm3": 1.8e+20, "distance_to_the_next_valence_band_of_its_spin_eV": 0.1}, "ground_state": {"method": "r²SCAN+rVV10", "program": "dft", "energy_above_hull_meV_per_atom": 11, "magnetic_order": "antiferromagnetic"}, "notes_on_the_results": {"notes": ["Spin–orbit coupling, which is left out, takes much of r²SCAN+rVV10's gap, so the real masses may be far from these, and even several times lighter."]}, "run_times": {"this_property": ["r²SCAN+rVV10 single point with band energies, 6 runs (32 atoms, 54 k-points, spin-polarised): from 4.8 min (bands at 24 k-points) to 30 min (bands at 320 k-points) on 16 vCPUs, summing to 85 min.", "BoltzTraP2, band interpolation and Boltzmann transport (32 atoms, 26 bands, 627 irreducible k-points): 24 s on 4 vCPUs (Intel Xeon).", "Together these used 23 vCPU-hours."]}}